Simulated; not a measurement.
{"formula": "Pd3BiAs", "space_group": "Immm", "property": "orbital make-up of the electronic states", "method": {"name": "r²SCAN, with Löwdin's projections of the states", "program": "our DFT code", "known_error": "In our tests on 61 crystals, our DFT code and VASP agreed within 0.05 eV on a centre and 1 point on a share nine times in ten, but another choice of orbitals often changes a share by 10 to 60% of itself, and typically moves a centre by 0.1 eV, or by 0.3 for an early metal's d and 0.7 for a metal's p."}, "notes": ["Our DFT code projects the states on free atoms' orbitals, made orthogonal by Löwdin's method, and our own script averages over energy, so counts and shares are approximate.", "A shell's centre is the mean energy of the middle 80% of its filled states, over all its element's atoms, and its marks are the means around their 10% and 90% points. Its count includes its share of the bonds, so a formally empty shell has one too.", "Energies are from the Fermi level, and states are counted down to −12 eV, or −17 for Bi 6s, Bi 6p, As 4s and As 4p. A shell may have gaps between its marks, so its centre is a mean and needn't be a level. Weight in a distant band can pull a mark far out, and the centre too.", "Densities of states are of both spins, and are converged to about 5%, except beside narrow peaks and in dips. Those at the Fermi level are averaged over about 0.1 eV, so beside a steep edge they take in its tail.", "The rest of the states lies in shells that aren't named, such as most elements' outer s, or in no orbital, as between the atoms. Most metals' empty p shells aren't projected on, so their neighbours' counts and shares take in part of that weight.", "These states are calculated without spin–orbit coupling, which would split Bi 6p."], "values": {"filled_shells": {"Pd 4d": {"electrons_per_atom": 9.2, "centre_eV": -3.27, "lower_mark_eV": -5.3, "upper_mark_eV": -1.8}, "Bi 6s": {"electrons_per_atom": 1.8, "centre_eV": -11.07, "lower_mark_eV": -12.2, "upper_mark_eV": -4.9}, "Bi 6p": {"electrons_per_atom": 3.1, "centre_eV": -3.25, "lower_mark_eV": -5.7, "upper_mark_eV": -0.6}, "As 4s": {"electrons_per_atom": 1.6, "centre_eV": -11.98, "lower_mark_eV": -13.1, "upper_mark_eV": -3.7}, "As 4p": {"electrons_per_atom": 3.5, "centre_eV": -4.88, "lower_mark_eV": -6.7, "upper_mark_eV": -0.9}}, "states_at_the_fermi_level_per_eV_per_atom": 0.48, "mean_states_per_eV_per_atom_in_ranges_from_the_fermi_level": {"−1.5 to 0 eV": 0.44, "−0.3 to 0 eV": 0.46, "0 to 0.3 eV": 0.45, "0 to 1.5 eV": 0.42}, "shares_at_the_fermi_level_percent": {"Pd 4d": 38, "Bi 6p": 23, "As 4p": 21, "As 4s": 4, "Bi 6s": 3, "the rest": 11}, "states_at_the_fermi_level_per_eV_per_atom_of_its_element": {"Pd 4d": 0.3, "Bi 6s": 0.064, "Bi 6p": 0.55, "As 4s": 0.088, "As 4p": 0.51}}, "structure": {"cell": {"a": 3.674, "b": 7.326, "c": 13.906}, "sites": [["Pd", "4i", 0, 0, 0.1329], ["Pd", "8l", 0, 0.1996, 0.3325], ["Bi", "4g", 0, 0.2803, 0], ["As", "4j", 0.5, 0, 0.2612]], "relaxed_in": "r²SCAN", "starting_structure": "a calculated one from the Alexandria database"}, "ground_state": {"method": "r²SCAN", "program": "our DFT code", "energy_above_hull_meV_per_atom": 50, "magnetic_order": "none"}, "notes_on_the_results": {"notes": ["Within 1.5 eV of the Fermi level the density of states, per eV and atom and averaged over about 0.1 eV, is highest (0.52) at the lower end of that range. Within 1.5 eV of the Fermi level it is lowest (0.38) at +0.45 eV."]}, "run_times": {"this_property": ["Our DFT code, r²SCAN single point with density of states (10 atoms, 10×10×10 k-mesh, 19×19×19 k-mesh for the density of states): 99 s on 16 vCPUs (AMD EPYC)."]}}